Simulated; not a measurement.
{"formula": "Ag3Au2Ge", "space_group": "Imma", "property": "Mössbauer parameters", "of": {"nucleus": "197Au"}, "method": {"name": "r²SCAN", "program": "dft", "known_error": "Those of linear gold(I) were 11 to 38% too small, and those of square-planar gold(III) up to 1.9 mm/s off, most of all where the measured one is near zero."}, "notes": ["Spin–orbit coupling is left out, which can move the gradients at and beside Au. In our tests it moved some heavy elements' by next to nothing, and Bi's in Bi₂Se₃ by over half.", "Where the asymmetry is near 1, the signs and Vzz's axis say little."], "structure": {"cell": {"a": 5.806, "b": 14.57, "c": 5.078}, "sites": [["Ag", "4e", 0, 0.25, 0.0772], ["Ag", "8h", 0, 0.0601, 0.2495], ["Au", "8g", 0.25, 0.6083, 0.25], ["Ge", "4e", 0, 0.25, 0.5672]], "relaxed_in": "r²SCAN", "starting_structure": "a calculated one from the Alexandria database"}, "values": {"sites": {"Au": {"isomer_shift_mm_per_s": null, "quadrupole_splitting_mm_per_s": -1.38, "Vzz_1e21_V_per_m2": -11.4, "asymmetry": 0.96, "Vzz_axis": "towards a neighbouring Au"}}}, "ground_state": {"method": "r²SCAN", "program": "dft", "energy_above_hull_meV_per_atom": 131, "magnetic_order": "none"}, "notes_on_the_results": {"notes": ["The parameters are for atoms at rest. Velocities are for the γ ray of 77.3 keV. The splitting has the sign of eQVzz, for the ground level's tabulated quadrupole moment Q of +547 mb (Stone, IAEA, INDC(NDS)-0833, 2021).", "At Au the isomer shift comes out as +1.04 mm/s.", "By Löwdin's projections in the DFT code, Au's d orbitals hold 9.72 electrons, and dxy + dx²−y² − (dxz + dyz)/2 − dz² is +0.01, with z along the axis of Vzz. These counts move charge from anions to cations, so they compare only between sites with like neighbours, and to about 0.03 electron. A positive imbalance makes Vzz more positive, but uneven p orbitals, which aren't counted, often outweigh it.", "The isomer shift is against a source in Pt, from the density at the nucleus by a straight line that is fitted to the measured shifts of 12 sites. It misses those by nearly a fifth of their range, so the shift isn't given as a value."]}, "run_times": {"this_property": ["r²SCAN single point with electric field gradients (12 atoms, 972 k-points): 2.5 min on 4 vCPUs (Intel Xeon).", "r²SCAN single point with electric field gradients on a coarser k-mesh as a check (12 atoms, 400 k-points): 59 s on 4 vCPUs (Intel Xeon).", "r²SCAN single point (12 atoms, 400 k-points): 51 s on 4 vCPUs (Intel Xeon).", "Together these used 17 vCPU-minutes."]}}